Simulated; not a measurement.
{"material": "ScRe₂ on c-BN(001)", "family": "contacts to nitride semiconductors", "design": {"semiconductor": "c-BN", "face": "(001)", "contact": "ScRe2"}, "name": "ScRe₂ on c-BN(001)", "semiconductor": "c-BN", "semiconductor_face": "(001)", "contact": "ScRe2", "contact_structure": "relaxed from COD 1522214", "contact_space_group": "P6_3/mmc", "spin": "none, so any magnetic order is left out", "terminating_element": null, "segregated_element": null, "method": "Periodic cells of alternating semiconductor and contact, each with two interfaces and its own orientation of the contact, which takes the strain. The learned potential PET-MAD chose each cell's endings and arrangement. Our DFT code then relaxed all but the semiconductor's middle in r²SCAN (PAW, 480 eV). A barrier joins r²SCAN's Fermi level to the bulk's HSE06 band edges through the electrostatic potential in that middle, with spin–orbit coupling in the valence edge. It and the interface energy are means of the cell's two interfaces. The interface energy is against the bulk semiconductor and the strained contact, whose strain energy is the learned potential's, at the chemical potentials given, which are in the middle of any range that is left free, and against the pure element for any added atoms. That with no reservoir has each cell at the potentials that favour it least, of those that the two crystals allow. A relaxation has settled once its forces are under 0.12 eV/Å and the next step promises under 0.03 eV, or once they are under 0.35 eV/Å and two steps have gained under 0.03 eV.", "check_against_measurements": {"summary": "This method failed its comparison with measurements on such contacts. Against published electron barriers of 13 contacts on GaN and AlN, it was 1.16 eV off (root mean square), though studies of n-type and p-type layers differ by more than that among themselves. Within one study, the difference between two contacts was 1.00 eV off, which is worse than the 0.42 eV of predicting none. AlGaN₂, BN, most compounds and interface energies are unchecked. That comparison came before the search was made to favour stoichiometric faces, and a rerun of most of its cases was still worse than predicting none. The calculated gaps of GaN and AlN are 3.15 and 5.61 eV, against a measured 3.43 (Liu et al., MRS Proceedings) and 6.02 (Physical Review B 82, 075208, 2010). So these values are this method's, and aren't known to be a real contact's.", "properties": {}}, "notes": ["with one cell, the barrier is that of the arrangement found, and another search could give a different one", "every interface is clean and at 0 K; the search lets the outer 3 to 4 Å of each crystal mix, which for a reactive metal can take up most or all of the contact, as that may be only 11 Å thick", "the search is short and can miss the lowest arrangement, and the barriers have no image lowering or band bending", "the k-mesh is shifted to leave out the zone's centre, so states at a band's very edge aren't sampled; a negative barrier means that the Fermi level lies in the band, and its size is rough", "VASP supplied the band edges' small steps from the k-mesh to the true extrema, and the spin–orbit shift", "in choosing the cells, any more or less N than a stoichiometric face has was priced at whichever end of the semiconductor's range of chemical potentials favours it least"], "electron_barrier_eV": 2.8, "hole_barrier_eV": 2.98, "hse06_band_gap_eV": 5.78, "interface_energy_J_per_m2": 3.88, "interface_energy_with_no_reservoir_J_per_m2": 4.31, "values_are": "means over the cells", "cells_without_a_result": 0, "barrier_standard_error_eV": 0.27, "barrier_standard_error_is": "from the 0.27 eV by which such a contact's cells usually scatter", "chemical_potentials_against_the_elements_eV": {"B": -1.32, "N": -1.32, "Sc": -0.59, "Re": -0.3}, "cells": [{"contact_face": "(10-11)", "contact_strains_percent": [5.3, -2.9], "area_angstrom2": 52.2, "formula": "B88N89Re27Sc16", "electron_barrier_eV": 2.8, "hole_barrier_eV": 2.98, "interface_energy_J_per_m2": 3.88, "rough_electron_barriers_at_the_semiconductors_upper_and_lower_faces_from_the_field_in_its_middle_eV": [2.69, 2.91], "k_mesh": [6, 4, 1], "largest_force_eV_per_angstrom": 0.163, "relaxation_settled": true, "thickest_mixed_layer_angstrom": 0.0, "contact_atoms": 43, "contact_atoms_over_3.6_angstrom_from_the_semiconductors": 29, "structure_from_the_learned_potential": {"lattice_angstrom": [[-5.11, 0.0, 0.0], [-2.555, -10.22, 0.0], [-3.333, -3.272, 34.529]], "species": ["Re", "Re", "Re", "Re", "Re", "Sc", "Sc", "Re", "Re", "Sc", "Re", "Sc", "N", "N", "N", "N", "B", "B", "B", "B", "B", "B", "B", "B", "N", "N", "N", "N", "N", "N", "N", "N", "B", "B", "B", "B", "B", "B", "B", "B", "N", "N", "N", "N", "N", "N", "N", "N", "B", "B", "B", "B", "B", "B", "B", "B", "N", "N", "N", "N", "N", "N", "N", "N", "B", "B", "B", "B", "B", "B", "B", "B", "N", "N", "N", "N", "N", "N", "N", "N", "B", "B", "B", "B", "B", "B", "B", "B", "N", "N", "N", "N", "N", "N", "N", "N", "B", "B", "B", "B", "B", "B", "B", "B", "N", "N", "N", "N", "N", "N", "N", "N", "B", "B", "B", "B", "B", "B", "B", "B", "N", "N", "N", "N", "N", "N", "N", "N", "B", "B", "B", "B", "B", "B", "B", "B", "N", "N", "N", "N", "N", "N", "N", "N", "B", "B", "B", "B", "B", "B", "B", "B", "N", "N", "N", "N", "N", "N", "N", "N", "B", "B", "B", "B", "B", "B", "B", "B", "N", "N", "N", "N", "N", "N", "N", "N", "B", "B", "B", "B", "B", "B", "B", "B", "N", "N", "N", "N", "N", "Sc", "Re", "Sc", "Re", "Re", "Sc", "Sc", "Re", "Re", "Re", "Re", "Re", "Sc", "Sc", "Re", "Re", "Re", "Sc", "Sc", "Re", "Re", "Re", "Re", "Re", "Sc", "Sc", "Re", "Re", "Re", "Sc", "Sc"], "cartesian_positions_angstrom": [[-5.604, -4.546, -13.516], [-2.967, -4.544, -13.521], [-4.318, -7.021, -13.293], [-3.127, -9.332, -13.047], [-5.708, -9.445, -12.933], [-4.361, -1.945, -12.148], [-1.741, -6.732, -11.731], [-1.763, -3.395, -11.508], [-1.822, -0.941, -11.251], [-4.191, -5.102, -11.004], [-4.678, -8.365, -10.865], [-7.285, -9.499, -10.539], [-5.142, -1.244, -9.971], [-2.649, -6.561, -9.884], [-2.721, -3.863, -9.884], [-5.161, -6.559, -9.855], [-3.955, -1.285, -9.078], [-1.23, -1.265, -9.047], [-1.449, -3.859, -9.052], [-6.445, -6.463, -9.049], [-3.86, -6.485, -8.992], [-5.872, -8.862, -8.855], [-3.688, -3.836, -8.857], [-4.095, -8.902, -8.845], [-6.35, -10.205, -8.204], [-1.309, -2.56, -8.171], [-1.308, -5.13, -8.158], [-3.867, -2.532, -8.144], [-1.254, -0.003, -8.104], [-3.882, -5.123, -8.104], [-6.378, -7.679, -8.055], [-3.825, -7.662, -7.986], [-5.147, -2.556, -7.221], [-5.149, -5.108, -7.212], [-2.556, -2.54, -7.207], [-7.644, -10.208, -7.216], [-2.562, -5.134, -7.2], [-2.529, -0.013, -7.197], [-2.538, -7.692, -7.162], [-5.113, -7.648, -7.119], [-5.112, -1.276, -6.334], [-5.13, -3.824, -6.328], [-2.566, -3.835, -6.331], [-2.56, -1.281, -6.315], [-2.552, -6.392, -6.296], [-2.546, -8.967, -6.293], [-5.115, -8.959, -6.289], [-5.125, -6.365, -6.286], [-3.842, -3.835, -5.414], [-1.277, -1.277, -5.403], [-1.289, -3.83, -5.407], [-3.838, -1.285, -5.403], [-3.839, -6.376, -5.398], [-6.393, -6.375, -5.389], [-3.832, -8.957, -5.391], [-6.388, -8.96, -5.386], [-3.838, -2.562, -4.513], [-1.283, -2.554, -4.515], [-3.839, -5.104, -4.507], [-3.836, -0.014, -4.5], [-3.833, -7.666, -4.514], [-1.28, -0.01, -4.503], [-6.385, -7.667, -4.507], [-1.282, -5.101, -4.5], [-5.112, -10.222, -3.599], [-5.109, -7.664, -3.603], [-5.113, -5.108, -3.601], [-2.558, -10.224, -3.6], [-2.555, -7.664, -3.606], [-2.56, -5.106, -3.605], [-2.557, -2.555, -3.605], [-5.115, -2.555, -3.605], [-5.11, -8.942, -2.71], [-5.11, -6.387, -2.71], [-5.11, -3.832, -2.71], [-2.555, -8.942, -2.71], [-2.555, -6.387, -2.71], [-2.555, -3.832, -2.71], [-2.555, -1.278, -2.71], [-5.11, -1.278, -2.71], [-1.278, -1.278, -1.807], [-3.832, -8.942, -1.807], [-3.832, -6.387, -1.807], [-3.832, -1.278, -1.807], [-6.387, -8.942, -1.807], [-6.387, -6.387, -1.807], [-1.278, -3.832, -1.807], [-3.832, -3.832, -1.807], [-1.278, 0.0, -0.903], [-3.832, -7.665, -0.903], [-3.832, -5.11, -0.903], [-3.832, 0.0, -0.903], [-6.387, -7.665, -0.903], [-6.387, -5.11, -0.903], [-1.278, -2.555, -0.903], [-3.832, -2.555, -0.903], [-5.11, -2.555, 0.0], [0.0, 0.0, 0.0], [-2.555, -7.665, 0.0], [-2.555, -2.555, 0.0], [-2.555, 0.0, 0.0], [-5.11, -7.665, 0.0], [-5.11, -5.11, 0.0], [-2.555, -5.11, 0.0], [-5.11, -1.278, 0.903], [-2.555, -8.942, 0.903], [-2.555, -6.387, 0.903], [-2.555, -1.278, 0.903], [-5.11, -8.942, 0.903], [-5.11, -6.387, 0.903], [-5.11, -3.832, 0.903], [-2.555, -3.832, 0.903], [-3.832, -3.832, 1.807], [-3.832, -1.278, 1.807], [-6.387, -8.942, 1.807], [-1.278, -3.832, 1.807], [-1.278, -1.278, 1.807], [-3.832, -8.942, 1.807], [-3.832, -6.387, 1.807], [-6.387, -6.387, 1.807], [-3.832, -2.555, 2.71], [-3.832, 0.0, 2.71], [-6.387, -7.665, 2.71], [-1.278, -2.555, 2.71], [-1.278, 0.0, 2.71], [-3.832, -7.665, 2.71], [-3.832, -5.11, 2.71], [-6.387, -5.11, 2.71], [-2.554, -5.11, 3.604], [-2.555, -2.563, 3.607], [-2.554, 0.002, 3.609], [-5.109, -5.111, 3.605], [-5.109, -2.563, 3.606], [0.0, 0.005, 3.607], [-2.554, -7.656, 3.608], [-5.109, -7.659, 3.608], [-2.557, -1.284, 4.506], [-2.546, -8.935, 4.512], [-5.106, -8.934, 4.508], [-2.555, -3.843, 4.515], [-5.111, -3.841, 4.519], [-5.119, -1.282, 4.507], [-5.112, -6.38, 4.525], [-2.556, -6.38, 4.525], [-6.376, -8.933, 5.393], [-3.834, -1.282, 5.39], [-3.828, -8.935, 5.394], [-1.287, -1.284, 5.399], [-3.829, -3.842, 5.403], [-1.281, -3.842, 5.411], [-6.39, -6.379, 5.421], [-3.83, -6.387, 5.417], [-6.38, -10.214, 6.291], [-3.837, -10.216, 6.299], [-1.29, -2.57, 6.314], [-3.834, -2.568, 6.306], [-6.386, -7.66, 6.314], [-3.83, -7.665, 6.314], [-3.828, -5.108, 6.33], [-1.282, -5.107, 6.347], [-2.549, -10.178, 7.15], [-5.117, -2.572, 7.17], [-5.112, -10.177, 7.175], [-5.112, -7.681, 7.19], [-2.542, -7.685, 7.195], [-2.565, -2.572, 7.201], [-5.097, -5.116, 7.216], [-2.568, -5.102, 7.232], [-5.114, -1.284, 8.034], [-2.561, -1.304, 8.105], [-2.54, -8.948, 8.102], [-5.104, -8.936, 8.104], [-5.115, -3.827, 8.111], [-5.08, -6.394, 8.148], [-2.547, -6.366, 8.146], [-2.593, -3.811, 8.208], [-1.23, -1.102, 8.851], [-3.894, -1.122, 8.878], [-3.794, -6.679, 8.884], [-3.841, -8.975, 9.043], [-1.266, -3.9, 9.05], [-3.899, -3.702, 9.067], [-6.349, -8.943, 9.08], [-6.391, -6.405, 9.094], [-3.827, -0.06, 9.857], [-1.275, -0.06, 9.855], [-3.802, -7.671, 9.931], [-6.386, -7.675, 9.952], [-6.346, -5.074, 9.974], [-2.543, -1.662, 10.671], [-5.021, -3.332, 10.942], [-5.096, -6.452, 11.142], [-5.108, -0.211, 11.444], [-2.534, -7.974, 11.592], [-2.496, -4.619, 11.734], [-5.103, -9.416, 12.622], [-3.823, -1.97, 13.071], [-1.296, -1.96, 13.116], [-5.098, -4.383, 13.326], [-6.426, -6.829, 13.625], [-3.762, -6.814, 13.635], [-2.547, -9.629, 14.32], [-2.554, -4.188, 14.885], [-2.552, -0.934, 15.058], [-5.108, -8.378, 15.37], [-5.105, -5.631, 15.676], [-5.104, -2.453, 15.755], [-2.552, -7.165, 16.41], [-3.796, -10.021, 17.029], [-6.423, -10.018, 17.04], [-2.552, -2.223, 17.331], [-3.869, -4.602, 17.613], [-1.229, -4.607, 17.608], [-5.106, -7.412, 18.273], [-5.116, -1.982, 18.874], [-2.555, -8.978, 18.962], [-2.548, -6.188, 19.348], [-2.553, -3.518, 19.602], [-2.554, -0.23, 19.719], [-5.112, -5.002, 20.405]]}, "structure_relaxed_in_r2scan": {"lattice_angstrom": [[-5.11, 0.0, 0.0], [-2.555, -10.22, 0.0], [-3.328, -3.099, 34.637]], "species": ["Re", "Re", "Re", "Re", "Re", "Sc", "Sc", "Re", "Re", "Sc", "Re", "Sc", "N", "N", "N", "N", "B", "B", "B", "B", "B", "B", "B", "B", "N", "N", "N", "N", "N", "N", "N", "N", "B", "B", "B", "B", "B", "B", "B", "B", "N", "N", "N", "N", "N", "N", "N", "N", "B", "B", "B", "B", "B", "B", "B", "B", "N", "N", "N", "N", "N", "N", "N", "N", "B", "B", "B", "B", "B", "B", "B", "B", "N", "N", "N", "N", "N", "N", "N", "N", "B", "B", "B", "B", "B", "B", "B", "B", "N", "N", "N", "N", "N", "N", "N", "N", "B", "B", "B", "B", "B", "B", "B", "B", "N", "N", "N", "N", "N", "N", "N", "N", "B", "B", "B", "B", "B", "B", "B", "B", "N", "N", "N", "N", "N", "N", "N", "N", "B", "B", "B", "B", "B", "B", "B", "B", "N", "N", "N", "N", "N", "N", "N", "N", "B", "B", "B", "B", "B", "B", "B", "B", "N", "N", "N", "N", "N", "N", "N", "N", "B", "B", "B", "B", "B", "B", "B", "B", "N", "N", "N", "N", "N", "N", "N", "N", "B", "B", "B", "B", "B", "B", "B", "B", "N", "N", "N", "N", "N", "Sc", "Re", "Sc", "Re", "Re", "Sc", "Sc", "Re", "Re", "Re", "Re", "Re", "Sc", "Sc", "Re", "Re", "Re", "Sc", "Sc", "Re", "Re", "Re", "Re", "Re", "Sc", "Sc", "Re", "Re", "Re", "Sc", "Sc"], "cartesian_positions_angstrom": [[-5.585, -4.571, -13.572], [-2.926, -4.515, -13.56], [-4.267, -6.946, -13.362], [-3.146, -9.283, -13.073], [-5.682, -9.413, -12.951], [-4.403, -1.928, -12.197], [-1.71, -6.693, -11.779], [-1.766, -3.34, -11.506], [-1.896, -0.919, -11.271], [-4.176, -5.067, -11.032], [-4.66, -8.354, -10.851], [-7.291, -9.491, -10.569], [-5.153, -1.242, -9.979], [-2.642, -6.571, -9.927], [-2.73, -3.875, -9.914], [-5.17, -6.526, -9.898], [-3.896, -1.28, -9.136], [-1.238, -1.266, -9.06], [-1.442, -3.861, -9.08], [-6.444, -6.457, -9.078], [-3.855, -6.491, -9.034], [-5.888, -8.861, -8.904], [-3.69, -3.829, -8.876], [-4.076, -8.918, -8.873], [-6.343, -10.213, -8.198], [-1.307, -2.558, -8.182], [-1.31, -5.123, -8.173], [-3.849, -2.53, -8.164], [-1.261, -0.01, -8.112], [-3.866, -5.122, -8.118], [-6.367, -7.669, -8.076], [-3.823, -7.667, -8.022], [-5.136, -2.555, -7.256], [-5.141, -5.112, -7.247], [-2.552, -2.543, -7.236], [-7.646, -10.206, -7.243], [-2.557, -5.128, -7.222], [-2.536, -0.018, -7.217], [-2.534, -7.685, -7.199], [-5.103, -7.639, -7.156], [-5.104, -1.279, -6.346], [-5.128, -3.828, -6.342], [-2.564, -3.829, -6.334], [-2.557, -1.285, -6.323], [-2.548, -6.387, -6.305], [-2.538, -8.957, -6.307], [-5.109, -8.954, -6.298], [-5.118, -6.364, -6.293], [-3.843, -3.83, -5.431], [-1.272, -1.275, -5.426], [-1.284, -3.827, -5.425], [-3.835, -1.283, -5.423], [-3.831, -6.378, -5.41], [-6.39, -6.379, -5.403], [-3.827, -8.954, -5.412], [-6.381, -8.953, -5.404], [-3.836, -2.557, -4.52], [-1.278, -2.55, -4.522], [-3.834, -5.102, -4.515], [-3.832, -0.009, -4.509], [-3.83, -7.667, -4.515], [-1.273, -0.007, -4.512], [-6.387, -7.666, -4.507], [-1.28, -5.102, -4.511], [-5.109, -10.224, -3.611], [-5.109, -7.665, -3.612], [-5.111, -5.106, -3.612], [-2.554, -10.224, -3.61], [-2.556, -7.665, -3.612], [-2.556, -5.105, -3.612], [-2.556, -2.555, -3.616], [-5.112, -2.556, -3.615], [-5.11, -8.942, -2.71], [-5.11, -6.387, -2.71], [-5.11, -3.832, -2.71], [-2.555, -8.942, -2.71], [-2.555, -6.387, -2.71], [-2.555, -3.832, -2.71], [-2.555, -1.278, -2.71], [-5.11, -1.278, -2.71], [-1.278, -1.278, -1.807], [-3.832, -8.942, -1.807], [-3.832, -6.387, -1.807], [-3.832, -1.278, -1.807], [-6.387, -8.942, -1.807], [-6.387, -6.387, -1.807], [-1.278, -3.832, -1.807], [-3.832, -3.832, -1.807], [-1.278, 0.0, -0.903], [-3.832, -7.665, -0.903], [-3.832, -5.11, -0.903], [-3.832, 0.0, -0.903], [-6.387, -7.665, -0.903], [-6.387, -5.11, -0.903], [-1.278, -2.555, -0.903], [-3.832, -2.555, -0.903], [-5.11, -2.555, 0.0], [0.0, 0.0, 0.0], [-2.555, -7.665, 0.0], [-2.555, -2.555, 0.0], [-2.555, 0.0, 0.0], [-5.11, -7.665, 0.0], [-5.11, -5.11, 0.0], [-2.555, -5.11, 0.0], [-5.11, -1.278, 0.903], [-2.555, -8.942, 0.903], [-2.555, -6.387, 0.903], [-2.555, -1.278, 0.903], [-5.11, -8.942, 0.903], [-5.11, -6.387, 0.903], [-5.11, -3.832, 0.903], [-2.555, -3.832, 0.903], [-3.832, -3.832, 1.807], [-3.832, -1.278, 1.807], [-6.387, -8.942, 1.807], [-1.278, -3.832, 1.807], [-1.278, -1.278, 1.807], [-3.832, -8.942, 1.807], [-3.832, -6.387, 1.807], [-6.387, -6.387, 1.807], [-3.832, -2.555, 2.71], [-3.832, 0.0, 2.71], [-6.387, -7.665, 2.71], [-1.278, -2.555, 2.71], [-1.278, 0.0, 2.71], [-3.832, -7.665, 2.71], [-3.832, -5.11, 2.71], [-6.387, -5.11, 2.71], [-2.555, -5.113, 3.612], [-2.555, -2.559, 3.61], [-2.555, 0.002, 3.608], [-5.11, -5.11, 3.613], [-5.111, -2.557, 3.611], [0.0, 0.004, 3.61], [-2.554, -7.66, 3.612], [-5.11, -7.662, 3.612], [-2.556, -1.277, 4.507], [-2.554, -8.935, 4.513], [-5.109, -8.937, 4.51], [-2.556, -3.842, 4.512], [-5.111, -3.837, 4.514], [-5.11, -1.276, 4.509], [-5.11, -6.384, 4.523], [-2.554, -6.386, 4.526], [-6.383, -8.938, 5.408], [-3.831, -1.282, 5.406], [-3.833, -8.936, 5.411], [-1.282, -1.278, 5.404], [-3.831, -3.839, 5.414], [-1.282, -3.841, 5.416], [-6.387, -6.382, 5.434], [-3.83, -6.387, 5.429], [-6.382, -10.214, 6.301], [-3.838, -10.213, 6.301], [-1.294, -2.565, 6.298], [-3.834, -2.564, 6.304], [-6.382, -7.664, 6.331], [-3.823, -7.667, 6.33], [-3.826, -5.108, 6.335], [-1.282, -5.105, 6.349], [-2.552, -10.194, 7.183], [-5.128, -2.575, 7.175], [-5.112, -10.192, 7.21], [-5.108, -7.692, 7.232], [-2.537, -7.7, 7.235], [-2.56, -2.566, 7.215], [-5.094, -5.103, 7.242], [-2.569, -5.091, 7.265], [-5.121, -1.295, 8.031], [-2.552, -1.299, 8.096], [-2.549, -8.963, 8.13], [-5.107, -8.951, 8.133], [-5.118, -3.814, 8.108], [-5.084, -6.391, 8.16], [-2.548, -6.367, 8.154], [-2.587, -3.792, 8.2], [-1.223, -1.146, 8.872], [-3.909, -1.232, 8.916], [-3.793, -6.662, 8.901], [-3.842, -8.992, 9.084], [-1.267, -3.871, 9.066], [-3.908, -3.608, 9.067], [-6.367, -8.975, 9.107], [-6.396, -6.404, 9.112], [-3.834, -0.101, 9.872], [-1.274, -0.085, 9.877], [-3.805, -7.654, 9.949], [-6.393, -7.685, 9.964], [-6.365, -5.068, 9.978], [-2.552, -1.663, 10.698], [-5.035, -3.401, 11.015], [-5.113, -6.493, 11.161], [-5.088, -0.252, 11.511], [-2.52, -8.041, 11.578], [-2.461, -4.623, 11.795], [-5.09, -9.419, 12.664], [-3.793, -2.032, 13.123], [-1.256, -2.016, 13.148], [-5.058, -4.415, 13.365], [-6.408, -6.841, 13.689], [-3.755, -6.826, 13.686], [-2.52, -9.638, 14.392], [-2.514, -4.189, 14.958], [-2.514, -0.921, 15.067], [-5.074, -8.371, 15.393], [-5.081, -5.614, 15.731], [-5.07, -2.416, 15.815], [-2.522, -7.117, 16.459], [-3.767, -9.951, 17.077], [-6.374, -9.969, 17.088], [-2.528, -2.133, 17.386], [-3.832, -4.527, 17.691], [-1.22, -4.519, 17.672], [-5.065, -7.319, 18.315], [-5.098, -1.876, 18.925], [-2.494, -8.834, 19.003], [-2.522, -6.081, 19.414], [-2.563, -3.347, 19.696], [-2.502, -0.075, 19.761], [-5.13, -4.837, 20.462]]}}], "notes_on_the_results": {"notes": ["the search could add or remove atoms at the chemical potentials given, as if from a reservoir, and the interface energy includes what that gained; had the two crystals been their only source, with pure elements left over, the same cells would give 4.31 J/m², or less if those elements reacted in turn"]}, "run_times": ["structure search with the learned potential PET-MAD (220 atoms): 1,136 s on 16 vCPUs (AMD EPYC).", "r²SCAN relaxation in our DFT code (220 atoms): 886 s on 16 vCPUs (AMD EPYC).", "r²SCAN single point in our DFT code (220 atoms): 1,900 s on 16 vCPUs (Intel Xeon)."]}